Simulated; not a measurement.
{"reaction": "Y(tBu)3 → Y(tBu)2 + tBu", "what": "Loss of tBu from tris(tert-butyl)yttrium as a radical, in the gas", "ligands": {"tBu": "tert-butyl"}, "about": "Each species is calculated as one uncharged molecule in vacuum, in its lowest form found, whatever its form in a real solid, liquid or vapour. Molecules are chosen to fill series, and some have never been made.", "series": ["Loss of tBu from M(tBu)3 as a radical, in the gas", "Loss of X from YX3 as a radical, in the gas", "Loss of tBu from Y(tBu)Z2 as a radical, in the gas"], "method": {"program": "The DFT code, in Gaussian basis sets, with all electrons and scalar relativity (X2C).", "structures": "Shapes, conformers and spins were searched with the learned potential OrbMol-v2. The lowest few of each spin were then relaxed in PBE0-D3(BJ), which also gave the harmonic vibrations. That used x2c-TZVPPall on C and H, and the energies' basis on other atoms.", "energies": "Single points on those structures, each with a search for lower electronic states, in x2c-TZVPPall (quadruple zeta from K on) with added diffuse functions, and with no counterpoise correction. Open shells are unrestricted, and so is a singlet where that lowers it. Each species has the spin that is lowest in ωB97M-V, which is the main method. ωB97M(2) is a double hybrid. Its second-order term can fail badly for a partly filled d shell, above all in the first row.", "CCSD(T)": "On restricted Hartree–Fock orbitals, in x2c-TZVPPall, plus MP2's change on going to x2c-QZVPPall with added diffuse functions. Hf to Hg instead have cc-pwCVTZ-PP and cc-pwCVQZ-PP, with core potentials. The valence is correlated, with any shells just under it, and the rest is frozen. It isn't extrapolated to a complete basis.", "thermal_terms": "An ideal gas at 1 bar, of rigid rotors with PBE0-D3(BJ)'s unscaled harmonic vibrations. The entropy of modes under about 100 cm⁻¹ is damped by Grimme's formula. Only one conformer counts, so entropies and free energies of floppy molecules are rough. All the methods share these terms, and the spin–orbit shift.", "charges_and_bond_orders": "Intrinsic charges and spin populations come from the DFT code's own form of intrinsic atomic orbitals, and bond orders are Wiberg–Mayer indices in similar orbitals.", "spin_orbit_coupling": "Its shift is that of self-consistent two-component PBE0, in a triple-zeta basis with spin–orbit core potentials on heavy atoms. A light degenerate radical has its first-order lowering instead, and a free F, Cl or Br atom has its hydride's shift plus that lowering (an atom's from the DFT code's built-in PBE atom)."}, "check_against_measurements": "This reaction counts as unchecked, as the check had too few cases like it. On 30 measured transition metals' bond enthalpies (nearly all to F, Cl or methyl, and none of them to Zr or Hf), ωB97M-V is off by a mean of 18 kJ/mol (4.8%), and passes the marks that were set beforehand.", "check_of_the_search": "Of 139 random reactions that were searched again, with 2.5 times the effort and other random starts, 0 of 263 species and 2 of 32 saddles came out over 4 kJ/mol lower. The largest fall in a barrier was 41 kJ/mol (13%). The reaction enthalpies moved by a mean of 0.1 kJ/mol (0.04%). That leaves out 1 whose repeat hadn't ended.", "products_less_reactants": {"enthalpy_at_298_K_kJ_per_mol": {"ωB97M-V": 247.7, "PBE0-D3(BJ)": 223.5, "r²SCAN-D4": 211.5, "ωB97M(2)": 238.9, "CCSD(T)": 246.9}, "agreement": "The 5 values agree on its sign. They span 36 kJ/mol, or 15% of ωB97M-V's.", "its_parts_kJ_per_mol": {"ωB97M-V electronic energy": 252.3, "spin–orbit shift": 0.0, "PBE0-D3(BJ) zero-point energy": -5.4, "heating to 298 K": 0.7}, "PBE0-D3(BJ)_entropy_at_298_K_J_per_mol_K": 200, "ωB97M-V_Gibbs_energy_at_1_bar_kJ_per_mol": {"298 K": 188, "500 K": 146, "700 K": 104}, "D3(BJ)_dispersion's_part_of_PBE0's_value_kJ_per_mol": 22.5}, "the_broken_bond_in_PBE0-D3(BJ)": {"ligand": "tBu", "distances_Å": {"Y–C": 2.335}, "bond_order": 0.68, "relaxed_force_constant_N_per_m": 146, "ligand's_intrinsic_charge_e": -0.38, "ligand's_Bader_charge_e": -0.64, "electronic_energy_to_part_the_unrelaxed_fragments_kJ_per_mol": 274, "their_relaxation_afterwards_kJ_per_mol": {"the rest": -10, "the ligand": -36}}, "ceilings_on_the_rate": {"method": "A rough ceiling, as no path was searched: the equilibrium constant, times the rate at which the two products would rejoin if every collision of hard spheres 5 Å across did so, and at most kT/h. A barrier to rejoining, a change of spin or the need to line up makes the real rate lower, perhaps by powers of ten. It's the forward rate alone, in the high-pressure limit, so a small molecule at a reactor's pressure can be far slower, and a surface far faster. The rates aren't checked against measurements, and an error of 10 kJ/mol changes one 8-fold at 300 °C. The methods share their entropies, whose error can be tenfold too, and isn't in the spread.", "200 °C": {"log10_of_the_rate_per_s": {"ωB97M-V": -6.9, "PBE0-D3(BJ)": -4.3, "r²SCAN-D4": -2.9, "ωB97M(2)": -6.0, "CCSD(T)": -6.9}, "spread_across_methods_in_powers_of_ten": 4.0, "in_ωB97M-V": {"set_by": "the products' parting", "ΔH_kJ_per_mol": 245, "log10_of_the_prefactor_of_exp(−ΔH/RT)_per_s": 20.2}}, "300 °C": {"log10_of_the_rate_per_s": {"ωB97M-V": -2.2, "PBE0-D3(BJ)": 0.0, "r²SCAN-D4": 1.1, "ωB97M(2)": -1.4, "CCSD(T)": -2.1}, "spread_across_methods_in_powers_of_ten": 3.3, "in_ωB97M-V": {"set_by": "the products' parting", "ΔH_kJ_per_mol": 244, "log10_of_the_prefactor_of_exp(−ΔH/RT)_per_s": 20.1}}, "400 °C": {"log10_of_the_rate_per_s": {"ωB97M-V": 1.2, "PBE0-D3(BJ)": 3.1, "r²SCAN-D4": 4.0, "ωB97M(2)": 1.9, "CCSD(T)": 1.2}, "spread_across_methods_in_powers_of_ten": 2.8, "in_ωB97M-V": {"set_by": "the products' parting", "ΔH_kJ_per_mol": 242, "log10_of_the_prefactor_of_exp(−ΔH/RT)_per_s": 20.0}}}, "species": [{"species": "Y(tBu)3", "name": "tris(tert-butyl)yttrium", "formula": "C12H27Y", "spin": "singlet", "starts_relaxed": {"by the learned potential": 32, "by DFT, until clearly higher": 2}, "in_PBE0-D3(BJ)": {"bonds_to_the_centre": [{"ligand": "tBu", "count": 3, "distances_Å": {"Y–C": 2.335}, "bond_order": 0.68, "relaxed_force_constant_N_per_m": 146, "ligand's_intrinsic_charge_e": -0.38}], "angles_degrees": {"C–Y–C": [118, 119]}, "centre's_charge_e": {"intrinsic": 1.13, "Bader": 1.9}, "dipole_moment_D": 1.73, "highest_filled_level_eV": -5.35, "orbital_gap_eV": 4.3, "zero_point_energy_kJ_per_mol": 931.8, "entropy_at_298_K_J_per_mol_K": 602, "strongest_harmonic_infrared_bands_[cm⁻¹,km/mol]": [[2770, 401], [2948, 790], [2979, 312], [2997, 178], [3094, 109]], "atoms_Å": "Y 0.000 0.000 0.000; C -2.884 -1.725 1.095; C -1.387 -1.644 0.908; C -0.677 -1.411 2.230; C -0.834 -2.897 0.252; H -3.396 -1.851 0.137; H -3.188 -2.576 1.728; H -3.290 -0.821 1.559; H -1.179 -0.662 2.849; H -0.560 -2.319 2.841; H 0.387 -1.069 2.125; H -1.336 -3.113 -0.695; H -0.942 -3.791 0.889; H 0.242 -2.826 0.026; C 0.393 2.500 1.014; C -0.728 2.219 0.028; C -0.799 3.284 -1.041; C -2.041 2.091 0.781; H 1.313 2.823 0.518; H 0.673 1.621 1.653; H 0.143 3.257 1.772; H -1.581 3.059 -1.772; H 0.141 3.376 -1.593; H -1.029 4.282 -0.630; H -2.281 2.993 1.368; H -2.043 1.261 1.505; H -2.881 1.913 0.103; C 1.638 -1.786 -2.574; C 1.581 -0.636 -1.595; C 2.555 -0.836 -0.447; C 1.866 0.694 -2.273; H 1.425 -2.745 -2.092; H 0.907 -1.659 -3.377; H 2.624 -1.882 -3.058; H 2.364 -0.172 0.437; H 3.597 -0.584 -0.696; H 2.547 -1.862 -0.067; H 1.744 1.555 -1.599; H 1.198 0.867 -3.121; H 2.899 0.761 -2.653"}}, {"species": "Y(tBu)2", "name": "bis(tert-butyl)yttrium", "formula": "C8H18Y", "spin": "doublet", "⟨S²⟩_in_ωB97M-V": 0.751, "starts_relaxed": {"by the learned potential": 32, "by DFT, until clearly higher": 3}, "in_PBE0-D3(BJ)": {"bonds_to_the_centre": [{"ligand": "tBu", "count": 2, "distances_Å": {"Y–C": 2.297}, "bond_order": 0.73, "relaxed_force_constant_N_per_m": 162, "ligand's_intrinsic_charge_e": -0.34}], "angles_degrees": {"C–Y–C": [110]}, "centre's_charge_e": {"intrinsic": 0.68, "Bader": 1.28}, "centre's_intrinsic_spin_population": 0.96, "dipole_moment_D": 0.38, "highest_filled_level_eV": -3.77, "orbital_gap_eV": 2.21, "zero_point_energy_kJ_per_mol": 620.5, "entropy_at_298_K_J_per_mol_K": 490, "strongest_harmonic_infrared_bands_[cm⁻¹,km/mol]": [[2808, 76], [2879, 86], [2959, 244], [2974, 528], [3100, 82]], "atoms_Å": "Y 0.000 0.000 0.000; C -0.064 -2.814 -0.498; C -0.192 -2.125 0.849; C -1.661 -1.891 1.143; C 0.521 -2.861 1.955; H -0.702 -3.707 -0.580; H 0.965 -3.113 -0.709; H -0.382 -2.173 -1.348; H -1.827 -1.475 2.142; H -2.275 -2.799 1.047; H -2.146 -1.187 0.423; H 0.124 -3.877 2.113; H 0.435 -2.334 2.909; H 1.587 -2.967 1.736; C 1.867 1.631 -1.220; C 1.788 0.131 -1.435; C 2.761 -0.552 -0.490; C 1.988 -0.270 -2.874; H 1.533 1.946 -0.201; H 1.254 2.188 -1.934; H 2.894 2.025 -1.272; H 2.479 -0.445 0.579; H 3.776 -0.128 -0.545; H 2.834 -1.625 -0.681; H 1.874 -1.350 -3.003; H 1.261 0.216 -3.531; H 2.989 -0.006 -3.252"}}, {"species": "tBu", "name": "tert-butyl radical", "formula": "C4H9", "smiles": "C[C](C)C", "spin": "doublet", "⟨S²⟩_in_ωB97M-V": 0.754}], "run_times": ["search over shapes, conformers and spins, with the learned potential OrbMol-v2, 3 runs (13 to 40 atoms): 9 to 491 s each on 4 vCPUs (AMD EPYC).", "PBE0-D3(BJ) relaxations and vibrations, in the DFT code, 2 runs (27 to 40 atoms): 510 to 640 s each on 16 vCPUs (AMD EPYC).", "single points in four functionals, with PBE0's charges and bond orders, in the DFT code, 2 runs (27 to 40 atoms): 336 to 424 s each on 16 vCPUs (AMD EPYC).", "PBE0-D3(BJ) relaxations and vibrations, in the DFT code (13 atoms): 42 s on 4 vCPUs (AMD EPYC).", "single points in four functionals, with PBE0's charges and bond orders, in the DFT code (13 atoms): 39 s on 4 vCPUs (AMD EPYC).", "PBE0 single points without and with spin–orbit coupling, in the DFT code (40 atoms): 41 s on 16 vCPUs (AMD EPYC).", "CCSD(T) in a triple-zeta basis, and MP2 in a quadruple-zeta one, in the DFT code, 2 runs (27 to 40 atoms): 90 to 102 s each on one H200.", "PBE0 single points without and with spin–orbit coupling, in the DFT code (27 atoms): 256 s on 8 vCPUs (AMD EPYC).", "PBE0 single points without and with spin–orbit coupling, in the DFT code (13 atoms): 26 s on 4 vCPUs (AMD EPYC).", "CCSD(T) in a triple-zeta basis, and MP2 in a quadruple-zeta one, in the DFT code (13 atoms): 83 s on 8 vCPUs (AMD EPYC).", "PBE0-D3(BJ) single points of the two unrelaxed fragments, in the DFT code (27 atoms): 17 s on 16 vCPUs (AMD EPYC)."]}